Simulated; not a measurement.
{"formula": "PbUO2(SeO3)2", "space_group": "Pmc2_1", "property": "point defect", "of": {"defect": "O vacancy", "site": ["O", "4c", 0.3518, 0.3509, 0.6135]}, "method": {"name": "r²SCAN supercell at one k-point, searched from several starting structures in PBEsol, corrected for its size, and set against HSE06's band edges", "program": "VASP 6.6.1, with our DFT code for the band edges and the permittivity, and pydefect 0.10.1 for the correction", "known_error": "Seven anion vacancies' levels were 0.6 eV from measured ones on average; formation energies were 0.5 eV off for Schottky and Frenkel pairs, nearly all in halides, and a like calculation of neutral oxygen vacancies was 0.8 eV off."}, "notes": ["Only the nearest neighbours are listed, so longer bonds may be left out. In such a compound of Pb, HSE06's gap may be too wide as well as too narrow, and the levels' depths err with it. The edges' error also passes into the formation energies of charged states, and of those with a shallow or localised carrier.", "The remaining notes are on the crystal's structure and ground state.", "Where empty 5f levels set the gap, that in r²SCAN can be far narrower than a hybrid functional's, and we haven't tested it against measurement.", "With spin–orbit coupling a gap in r²SCAN is usually too narrow, so it needn't be nearer the real one than the gap without."], "caution": "The crystal's structure or ground state is in some doubt; see the notes after the results.", "values": {"host_band_gap_eV": 3.55, "stable_charges": [2, 0], "further_charges_may_be_stable": true, "transition_levels": [{"charges": "+2/0", "above_valence_band_eV": 1.88, "below_conduction_band_eV": 1.67}], "formation_energy_with_fermi_level_at_valence_band_top_eV": {"+2": -2.62, "+1": -0.73, "0": 1.13}, "formation_energy_with_fermi_level_in_mid_gap_eV": 0.93, "growth_for_these_energies": {"favours_the_defect": "most", "chemical_potentials_from_elements_at_0_K_eV": {"O": -1.32}, "in_equilibrium_with": ["elemental Se", "solid PbUO₄ from the Materials Project"]}, "opposite_growth": {"chemical_potentials_from_elements_at_0_K_eV": {"O": -1.1}, "in_equilibrium_with": ["O₂ gas at 1000 K and 1 bar"], "adds_to_formation_energy_eV": 0.22}, "capture_of_a_carrier": {"charge_before": 0, "captures": "hole", "zero_phonon_line_eV": 1.86, "relaxation_energy_eV": 1.06, "mean_phonon_energy_meV": 50, "huang_rhys_factor": null, "classical_barrier_to_nonradiative_capture_eV": 0.15, "emission_peak_if_radiative_eV": 0.81, "emission_width_at_300_K_eV": 0.63}}, "structure": {"cell": {"a": 11.955, "b": 5.922, "c": 11.464}, "sites": [["Pb", "2a", 0, 0.0082, 0], ["Pb", "2b", 0.5, 0.4377, 0.2003], ["U", "4c", 0.2481, 0.5039, 0.4454], ["Se", "2a", 0, 0.3531, 0.2516], ["Se", "2b", 0.5, 0.1043, 0.9326], ["Se", "4c", 0.2677, 0.1391, 0.669], ["O", "2a", 0, 0.0893, 0.1995], ["O", "2b", 0.5, 0.1993, 0.7948], ["O", "4c", 0.1073, 0.3318, 0.3503], ["O", "4c", 0.1529, 0.3249, 0.0313], ["O", "4c", 0.1652, 0.1975, 0.5692], ["O", "4c", 0.2197, 0.2508, 0.7951], ["O", "4c", 0.3463, 0.3406, 0.3589], ["O", "4c", 0.3518, 0.3509, 0.6135], ["O", "4c", 0.3902, 0.245, 0.9969]], "relaxed_in": "r²SCAN", "starting_structure": "a measured one from the Crystallography Open Database"}, "ground_state": {"method": "r²SCAN", "program": "our DFT code", "energy_above_hull_meV_per_atom": 0, "magnetic_order": "none"}, "notes_on_the_results": {"notes": ["Charges from +2 to 0 were calculated, in a supercell of 96 atoms whose images lie 11.8 Å apart. There, at one mean-value k-point, away from Γ, VASP relaxed eight defect structures with PBEsol, and then, with r²SCAN, the best at each charge that the defect held. A relaxation stops, often at its first step in the second functional, once it is predicted to gain under 4 meV more in the first or 8 meV in the second, and that gain is counted. One that runs out of steps may have up to 50 meV left. The size correction (after Kumagai and Oba) uses a static permittivity of 8.1 to 18.6 by axis. Of two sites it is on the one that is lowest at a charge of +2, by 0.40 eV in PBEsol. Its other charges were started only there, and on another site its levels may differ. Of the nine sites that O has, only three were calculated.", "Aligned by the mean electrostatic potential, HSE06's valence-band top lies 0.44 eV below r²SCAN's, and its conduction-band bottom 0.94 eV above r²SCAN's, whose gap is 2.16 eV with the supercell's settings. These values leave out spin–orbit coupling, which narrows the ground state's gap by 0.19 eV. Unless it is said below, a deep level stays put while those edges move, so its depth changes by that edge's shift.", "The level (+2/0) takes more than one electron at once, but there the charge +1 lies 0.01 eV higher, so near that a negative U isn't shown.", "At a charge of +2, one Se atom nearby moves 1.2 Å away from the site, and then has 3 O at 1.67 to 1.91 Å. At a charge of 0, its nearest Se (at first 1.73 Å away) moves about 0.35 Å inwards.", "At a charge of 0 the defect can capture a hole from the valence-band top, which frees 1.86 eV. The atoms then move, by 11.1 amu^½ Å in mass-weighted distance, and give 1.06 eV to phonons, so the emission peaks at 0.81 eV. Of that relaxation, 0.31 eV is the correction for the cell's size, mostly for the ions' polarisation beyond it. The motion and its forces are only those within the cell. By the forces that set off that motion, the phonons' mean energy is 50 meV, and so the Huang–Rhys factor is 21. That makes the band 0.54 eV wide at half its height in the cold, and 0.63 eV at 300 K. The two states' parabolas cross 0.15 eV up, which is the classical barrier to capture without light. Any error in HSE06's gap passes into these energies. This capture is at the level (+1/0), 1.86 eV above the valence-band top and 1.68 eV below the conduction-band bottom. That isn't among the levels above, since the state at a charge of +1 misses being stable by 0.01 eV where it comes nearest. In that state, with one unpaired electron and 51% of the atoms' spin on one Se, its nearest Se (at first 1.73 Å away) moves about 0.65 Å outwards. Stiff modes rule the phonons' mean energy, and far softer ones the atoms' motion, so that Huang–Rhys factor can't be trusted. The hole is taken from its band's edge, though by this method it first traps itself in this crystal, by 0.52 eV, which would lower the zero-phonon line by as much. In our tests in GaN, this method's emission peaks were 0.15 to 0.9 eV too low.", "It didn't settle on every site, so a lower one may have been missed. Much of the conduction-band bottom lies on U, whose 5f levels r²SCAN misplaces, so the defect's levels are less sure than usual. No run was made at a negative charge, since the search stops where PBEsol shows no level of the defect's own for more electrons, so such a state isn't ruled out.", "O₂ is taken as no richer than at 1000 K and 1 bar, and all else is at 0 K. With the Fermi level less than 1.31 eV above the valence-band top its energy is below zero, so it would form until it had pushed the Fermi level back.", "The remaining notes are on the crystal's structure and ground state.", "The ground state's band edges weren't searched for again with spin–orbit coupling, so its gap with that may be too wide."]}, "run_times": {"this_property": ["Our DFT code, r²SCAN single point (48 atoms, 12 k-points): 48 s on 4 vCPUs (AMD EPYC).", "Our DFT code, HSE06 single point (48 atoms, 8 k-points): 4.3 min on 32 vCPUs (AMD EPYC).", "Our DFT code, r²SCAN single point with band energies (48 atoms, 45 k-points, bands at 4 k-points): 28 s on 16 vCPUs (AMD EPYC).", "Our DFT code, r²SCAN DFPT Γ-point phonons, permittivity and Born charges with their ground state (48 atoms, 24 k-points, 96-point k-mesh for the field's response in a reduced basis): 5.6 h on 16 vCPUs (AMD EPYC).", "pydefect, finite-size charge corrections, 10 runs: 2 to 4 s each on 4 vCPUs, summing to 28 s.", "Its runs, timed or not, include those on the perfect crystal, and any on an element, but not those behind its hull of competing phases."]}}